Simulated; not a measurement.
{"formula": "HoPdSb", "space_group": "F-43m", "property": "effective masses", "method": {"name": "r²SCAN without spin–orbit coupling or phonons, as the bare bands' conductivity masses, averaged over each edge's carriers at 300 K", "program": "Our DFT code and BoltzTraP2 26.3.1", "known_error": "We have no test with 4f electrons in the core, and in our tests against HSE06 with spin–orbit coupling, r²SCAN's mean masses were 8% off for the electrons of 12 semiconductors and 13% off for the holes of nine, which were mostly too light."}, "notes": ["The distance to the next band is the least at one k-point, among the states within 0.1 eV of the edge.", "Spin–orbit coupling on its heavy atoms can change the masses markedly.", "Real 4f levels, which are left out, can lie within the gap, and then take the place of a band edge.", "Spin–orbit coupling splits a degenerate valence top, and in our tests on nine cubic crystals made the holes' density-of-states mass 1.8 times lighter.", "The remaining notes are on the crystal's structure and ground state.", "Ho is calculated as trivalent, with its 4f electrons held in the core, so their moment and levels are left out. Its PAW file is pslibrary's, regenerated with an added f projector that was set by agreement with VASP.", "The ground state's values with spin–orbit coupling are our DFT code's without it, plus the changes that VASP finds in r²SCAN, since our DFT code can't add it with our PAW files that hold 4f electrons in the core."], "caution": "The crystal's structure or ground state is in some doubt; see the notes after the results.", "structure": {"cell": {"a": 6.536}, "sites": [["Ho", "4a", 0, 0, 0], ["Pd", "4c", 0.25, 0.25, 0.25], ["Sb", "4b", 0.5, 0.5, 0.5]], "relaxed_in": "r²SCAN", "starting_structure": "a calculated one from the Open Quantum Materials Database"}, "values": {"electron_mass_mₑ": 0.54, "electron_density_of_states_mass_mₑ": 2.4, "effective_density_of_conduction_states_at_300_K_per_cm3": 9.4e+19, "conduction_bottom_at": "X", "distance_to_the_next_conduction_band_eV": 1.89, "hole_mass_mₑ": 0.21, "hole_density_of_states_mass_mₑ": 0.62, "effective_density_of_valence_states_at_300_K_per_cm3": 1.2e+19, "valence_top_at": "Γ", "distance_to_the_next_valence_band_eV": 0.0}, "ground_state": {"method": "r²SCAN", "program": "our DFT code", "energy_above_hull_meV_per_atom": 0, "magnetic_order_without_4f_moments": "none"}, "notes_on_the_results": {"notes": ["Three bands meet at the valence top, to within 5 meV.", "The remaining notes are on the crystal's structure and ground state.", "Only estimates put some other structures of this formula higher, so one may still be lower. They rest partly on stored DFT results in VASP's r²SCAN, shifted by a fit to the scale of our DFT code's r²SCAN, and partly on structures that a learned potential relaxed, and DFT didn't.", "Without spin–orbit coupling, a narrow gap in r²SCAN of a compound of Sb, Te, Hg or Tl can be too wide as well as too narrow."]}, "run_times": {"this_property": ["Our DFT code, r²SCAN single point with band energies, 6 runs (3 atoms, 7×7×7 k-mesh): from 11 s (bands at 35 k-points) to 22 s (bands at 320 k-points) on 4 vCPUs (Intel Xeon), summing to 90 s.", "BoltzTraP2, band interpolation and Boltzmann transport (3 atoms, 4 bands, 536 irreducible k-points): 25 s on 4 vCPUs (AMD EPYC).", "Together these used 7.7 vCPU-minutes."]}}